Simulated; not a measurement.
{"formula": "RbHgICl2", "space_group": "Pmmn", "property": "effective masses", "method": {"name": "r²SCAN+rVV10 without spin–orbit coupling or phonons, as the bare bands' conductivity masses, averaged over each edge's carriers at 300 K", "program": "The DFT code and BoltzTraP2 26.3.1", "known_error": "In our tests against HSE06 with spin–orbit coupling, r²SCAN's mean masses were 8% off for the electrons of 12 semiconductors and 13% off for the holes of nine, which were mostly too light."}, "notes": ["A carrier's mass is the harmonic mean over directions.", "The distance to the next band is the least at one k-point, among the states within 0.1 eV of the edge.", "Spin–orbit coupling on its heavy atoms can change the masses markedly.", "The remaining notes are on the crystal's structure and ground state.", "The gap of a halide in r²SCAN+rVV10 is typically 25 to 35% too narrow, by our tests.", "With spin–orbit coupling a gap in r²SCAN+rVV10 is usually too narrow, so it needn't be nearer the real one than the gap without."], "caution": "The crystal's structure or ground state is in some doubt; see the notes after the results.", "values": {"electron_mass_mₑ": 0.6, "electron_masses_by_direction_mₑ": {"along c": 0.49, "along b": 0.54, "along a": 0.94}, "electron_density_of_states_mass_mₑ": 0.59, "effective_density_of_conduction_states_at_300_K_per_cm3": 1.1e+19, "conduction_bottom_at": "Γ", "distance_to_the_next_conduction_band_eV": 0.53, "hole_mass_mₑ": 1.8, "hole_masses_by_direction_mₑ": {"along b": 1.0, "along a": 2.8, "along c": 3.2}, "hole_density_of_states_mass_mₑ": 1.9, "effective_density_of_valence_states_at_300_K_per_cm3": 6.5e+19, "valence_top_at": "Γ", "distance_to_the_next_valence_band_eV": 0.17}, "structure": {"origin_choice": 2, "cell": {"a": 5.591, "b": 7.222, "c": 7.892}, "sites": [["Rb", "2a", 0.25, 0.25, 0.245], ["Hg", "2b", 0.25, 0.75, 0.4099], ["I", "2b", 0.25, 0.75, 0.0744], ["Cl", "4e", 0.25, 0.5023, 0.6351]], "relaxed_in": "r²SCAN+rVV10", "starting_structure": "a calculated one from the Alexandria database"}, "ground_state": {"method": "r²SCAN+rVV10", "program": "dft", "energy_above_hull_meV_per_atom": 45, "magnetic_order": "none"}, "notes_on_the_results": {"notes": ["The remaining notes are on the crystal's structure and ground state.", "The crystal's relaxation moved far from the starting structure.", "The crystal's relaxation began in space group P2_1/m with 10 atoms in the primitive cell, and ended within 0.03 Å of the higher symmetry of space group Pmmn."]}, "run_times": {"this_property": ["r²SCAN+rVV10 single point with band energies, 5 runs (10 atoms, 36 k-points): from 9 s (bands at 54 k-points) to 24 s (bands at 320 k-points) on 16 vCPUs, summing to 77 s.", "r²SCAN+rVV10 single point with band energies (10 atoms, 36 k-points, bands at 34 k-points): 15 s on 4 vCPUs (Intel Xeon).", "BoltzTraP2, band interpolation and Boltzmann transport (10 atoms, 5 bands, 593 irreducible k-points): 21 s on 4 vCPUs (AMD EPYC).", "Together these used 23 vCPU-minutes."]}}